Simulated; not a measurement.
{"material": "amorphous Si₆₆C₃₄ at 2.531 g/cm³", "nominal_atomic_percent": {"C": 34.0, "Si": 66.0}, "how_its_cells_were_made": "Learned potentials (NEPs) cooled 6 melts of about 100 atoms (starting temperature 3100 to 3700 K) at 7.1 to 110 K/ps, at the stated density. Of several coolings of each, the amorphous one of lowest energy was annealed by the learned potential PET-MAD. The amorphous ones were 1 from NEP89 and 5 from the NEP fitted to PBEsol. VASP, in r²SCAN+rVV10 without spin, then relaxed each glass's atoms at 0 K. Springs hindered gas molecules from forming while it was hot. The density is an input. So fast a quench leaves far more dangling bonds than a real film has, and the composition may really crystallise or unmix.", "cell": "Number 5 of 6. One cell's values scatter about the glass's.", "atoms_in_the_cell": {"C": 34, "Si": 66}, "structure": {"method": "A learned potential's quench, last relaxed in r²SCAN+rVV10 by our DFT code.", "cubic_cell_side_angstrom": 11.406, "positions_angstrom": {"C": [[3.76, 7.8, 1.84], [8.72, 10.49, 0.3], [8.2, 7.61, 10.75], [6.65, 7.28, 7.95], [0.22, 0.01, 0.92], [9.31, 5.09, 1.0], [7.82, 4.88, 9.77], [6.97, 10.27, 9.12], [6.31, 5.74, 1.06], [11.27, 3.13, 0.95], [1.62, 10.91, 8.25], [2.65, 1.39, 11.32], [6.8, 8.75, 2.01], [2.32, 6.92, 10.66], [8.26, 1.65, 9.29], [4.97, 8.63, 10.23], [5.06, 10.82, 0.63], [5.64, 3.05, 10.81], [3.0, 11.36, 2.78], [1.09, 9.09, 2.89], [11.0, 5.7, 10.11], [3.53, 4.78, 1.06], [11.15, 8.48, 0.11], [10.16, 10.52, 9.41], [4.88, 2.16, 2.06], [2.46, 9.87, 11.32], [9.39, 7.86, 2.31], [4.33, 0.56, 9.33], [4.72, 5.56, 9.67], [10.16, 0.6, 7.01], [0.03, 1.75, 9.71], [6.28, 3.81, 7.86], [8.02, 2.09, 1.36], [0.81, 6.14, 1.86]], "Si": [[1.86, 3.01, 3.78], [7.02, 3.13, 9.49], [8.36, 7.73, 7.1], [3.96, 2.24, 10.24], [1.4, 5.82, 9.4], [4.63, 0.83, 7.47], [9.85, 2.6, 9.75], [2.77, 11.13, 6.61], [8.47, 1.35, 7.38], [10.14, 8.89, 8.42], [3.85, 7.22, 9.58], [6.81, 11.05, 7.29], [3.98, 9.37, 5.38], [9.75, 2.93, 4.43], [2.59, 6.36, 1.05], [5.42, 7.36, 6.41], [10.1, 10.61, 5.9], [6.27, 2.4, 0.93], [3.51, 3.45, 2.19], [4.28, 5.29, 5.83], [11.3, 7.9, 1.91], [5.03, 4.85, 11.39], [7.96, 8.4, 3.51], [0.91, 5.31, 3.73], [0.25, 10.43, 4.08], [7.99, 9.58, 5.63], [4.67, 11.01, 3.8], [1.39, 8.53, 10.6], [3.83, 0.74, 1.3], [10.14, 7.47, 10.28], [3.31, 4.24, 9.15], [1.69, 10.42, 1.6], [6.94, 4.97, 2.71], [2.63, 11.31, 9.98], [4.09, 9.15, 0.43], [10.15, 5.21, 4.59], [11.3, 0.39, 8.51], [7.9, 5.85, 11.36], [8.44, 11.16, 9.89], [2.03, 0.59, 4.35], [4.52, 3.36, 7.32], [9.2, 5.52, 6.73], [6.5, 6.73, 4.32], [9.07, 5.97, 2.66], [10.59, 0.36, 2.48], [0.73, 1.68, 11.39], [5.6, 7.27, 2.11], [5.61, 1.89, 3.81], [7.82, 2.72, 3.17], [11.25, 2.55, 2.72], [1.09, 9.06, 8.3], [2.79, 8.31, 3.51], [8.34, 0.23, 1.72], [6.37, 5.51, 8.69], [9.64, 4.78, 9.03], [8.29, 8.7, 0.87], [5.91, 4.08, 4.72], [6.77, 8.38, 9.53], [9.39, 3.22, 0.57], [6.23, 10.5, 2.08], [7.61, 3.61, 6.5], [2.24, 7.21, 7.55], [10.55, 10.27, 11.26], [5.38, 10.61, 10.12], [2.4, 6.49, 5.12], [11.16, 5.04, 0.59]]}}, "density": {"method": "It's an input.", "g_per_cm3": 2.53}, "pressure": {"method": "The static pressure at that density, in r²SCAN+rVV10 by our DFT code.", "known_error": "It was within 1.5 GPa of VASP's in 19 films. It depends on the quench, and isn't a prediction of a deposited film's stress.", "gpa": -5.9}, "thermal_conductivity": {"method": "Calculated by the harmonic theory of Allen and Feldman, in r²SCAN+rVV10 without spin, by our plane-wave PAW DFT code. That relaxed the cell's atoms again at its volume, to 0.003 eV/Å, and found its force constants by perturbation theory, at 500 eV and the k-point (¼, ¼, ¼). They were interpolated to 4×4×4 wavevectors, with the long-ranged forces of the Born charges. A mode's diffusivity sums its couplings to the others by the heat flux, and we gave that sum's delta function a Gaussian's standard deviation of 1.4 meV, which is four spacings of the lower half of the modes. The modes have Bose–Einstein statistics, and the structure is frozen at every temperature. Anharmonicity, the long free paths of sound waves, any electrons' heat and a film's interfaces are left out.", "known_error": "It failed its check, and can read far too low. For 17 films of silicon nitride, silicon and carbon at room temperature, it gave a median 0.7 of the measured value, and 0.4 to 1.0 for eight in ten. It told them apart no better than one constant does. Hydrogenated silicon came out at a third of the measured value, and a bulk diamond-like carbon at under a tenth. Three carbon films read 0.8 to 1.5 at room temperature, and 0.4 to 0.9 at 100 K.", "cautions": ["Some of these results are doubtful; see the notes after them."], "at_300_k_w_per_m_k": 0.911, "along_x_y_and_z_at_300_k_w_per_m_k": [1.02, 1.02, 0.693], "by_temperature_w_per_m_k": {"100 K": 0.431, "150 K": 0.635, "200 K": 0.767, "250 K": 0.854, "300 K": 0.911, "400 K": 0.979, "500 K": 1.02, "600 K": 1.04}, "notes_on_the_results": {"cautions": ["In this cell, halving or doubling the Gaussian changes the value at 300 K by 10%.", "In this cell, halving or doubling the Gaussian changes the value at 100 K by 21%."]}}, "dielectric_response": {"method": "Perturbation theory in r²SCAN+rVV10 by our DFT code, on a shifted 2×2×2 mesh, with the ions' part from the harmonic modes at Γ. One soft mode can dominate that part in a cell.", "known_error": "These weren't checked against measurements, and defect levels in a quenched cell's gap can inflate them. In 16 cells the electronic constant was a median 7% above that of a method in VASP, and the static one 11%.", "electronic_dielectric_constant": 13.2, "static_dielectric_constant": 16.6, "mean_born_charges_e": {"C": -3.09, "Si": 1.59}}, "run_times": ["r²SCAN+rVV10 relaxation, perturbation theory with a field and Allen–Feldman sums in our DFT code (100 atoms): 776 s on 16 vCPUs (AMD EPYC)."]}